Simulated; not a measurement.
{"formula": "BaMgNiF7", "space_group": "P2_1/c", "property": "magnetic ground state among collinear orders", "method": {"name": "r²SCAN+U (U = 2.4 eV on Ni)", "program": "dft", "known_error": "On oxides and halides with a U in our tests, it told rightly whether a magnet has a net moment or is an antiferromagnet in 158 of 184, missed measured ordered moments by 0.3 μB on average, and gave an order to 10 of 11 that really have none. Its competing phases and elements may have used any of our builds. Put on one zero, their energies agreed within 0.13 meV per atom in nine of ten, but about one magnetic run in fifty ended in another state."}, "notes": ["The moments are spins alone, and a site's is that within a sphere whose radius is about 0.4 of its atom's shortest bond.", "A label such as F1 counts that element's sites, in the structure's order.", "In our tests on five chlorides and bromides, the gap in r²SCAN with a U was up to 1.5 eV too narrow. We have tested no fluoride, whose gap may be several eV too narrow."], "caution": "Some of these results are doubtful; see the notes after them.", "values": {"magnetic_order": "ferromagnetic", "kind_of_order_is_decided_in_this_method": false, "net_moment_μB_per_formula_unit": 1.0, "magnetisation_T": 0.093, "site_moments_μB": {"Ni": 0.91, "F1": 0.04, "F4": -0.04, "F5": -0.06, "F6": 0.04}, "list_of_orders": [{"order": "spins opposed in none of the Ni–Ni pairs at 4.79 Å, all at 5.26 Å and all at 5.35 Å", "energy_meV_per_magnetic_atom": -0.1}, {"order": "spins opposed in all of the Ni–Ni pairs at 4.79 Å, all at 5.26 Å and all at 5.35 Å", "energy_meV_per_magnetic_atom": 0.0}, {"order": "spins opposed in all of the Ni–Ni pairs at 4.79 Å, none at 5.26 Å and none at 5.35 Å", "energy_meV_per_magnetic_atom": 0.0}, {"order": "spins opposed in all of the Ni–Ni pairs at 4.79 Å, none at 5.26 Å and half at 5.35 Å", "energy_meV_per_magnetic_atom": 0.0}, {"order": "parallel spins", "energy_meV_per_magnetic_atom": 0}]}, "structure": {"cell": {"a": 5.55, "b": 9.739, "c": 9.33, "beta": 93.25}, "sites": [["Ba", "4e", 0.2339, 0.1854, 0.4964], ["Mg", "4e", 0.1973, 0.6007, 0.3108], ["Ni", "4e", 0.3062, 0.6159, 0.6886], ["F", "4e", 0.0284, 0.7172, 0.7568], ["F", "4e", 0.1277, 0.5423, 0.1203], ["F", "4e", 0.1289, 0.0431, 0.1334], ["F", "4e", 0.2426, 0.6879, 0.5118], ["F", "4e", 0.3759, 0.549, 0.8612], ["F", "4e", 0.3884, 0.0555, 0.8746], ["F", "4e", 0.4752, 0.7193, 0.2516]], "relaxed_in": "r²SCAN+U (U = 2.4 eV on Ni)", "starting_structure": "a calculated one from the Materials Project"}, "ground_state": {"method": "r²SCAN+U", "program": "dft", "energy_above_hull_meV_per_atom": 26}, "notes_on_the_results": {"notes": ["By their coarse meshes of k-points, the list's energies can be several meV off.", "The lowest orders that were compared lie within 1 meV per magnetic atom of each other, so in this method the crystal would order only below about 10 K, if at all, unless other pairs of spins couple more strongly.", "The magnetic order is undecided, since the lowest states are too close to rank with confidence. One of them has opposed spins and no net moment, and the values are for another.", "This is the lowest state found from 14 collinear starts. The list's distances and energies, per Ni, are from rougher runs with fewer k-points, on the structure relaxed from parallel spins. The differences below zero are too small for those runs to tell, and the lowest had no final run. The gap depends on the order: in r²SCAN+U and on the same k-points, another state, with opposed spins and no net moment, has a gap that is 0.09 eV wider. In the rougher runs, an opposed order at 0.0 meV per Ni has a gap in r²SCAN+U that is 0.18 eV wider than parallel spins'. The list leaves out further states, from 0.0 up.", "The electrons with a U may settle in several states, and this is the lowest that a search found in this cell. With parallel spins, the high-spin state, with moments of up to 2.2 μB, lies 14 meV per atom higher."]}}